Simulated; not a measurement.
{"formula": "BiMnIn2S6", "space_group": "P2_1/m", "property": "Bader charges", "method": {"name": "r²SCAN+rVV10, with Bader's analysis of the density", "program": "our DFT code", "known_error": "In our tests on over 100 crystals, our DFT code's and VASP's mean charges of an element differed by 0.01 e in the median, and by about 0.3 e at most, in perchlorates, where our DFT code's match a calculation with all the electrons."}, "notes": ["Sites are numbered by element in the order of the structure's list, and are given only where an element's atoms differ by 0.05 e or more.", "A Bader charge is not an oxidation state: in a salt it's usually smaller, and in an alloy it also counts how the atoms share the space.", "Our own script averages the atoms' charges, and gives any maximum of the density on a bond between two like atoms of a non-metal or metalloid to those atoms.", "The values leave out spin–orbit coupling.", "The remaining notes are on the crystal's structure and ground state.", "Without a U, the gap in r²SCAN+rVV10 of a compound with moments on an open d shell can be several times too narrow.", "r²SCAN+rVV10 can choose the wrong magnetic order, or give one to a crystal that really has none."], "caution": "The crystal's structure or ground state is in some doubt; see the notes after the results.", "structure": {"cell": {"a": 11.212, "b": 3.866, "c": 12.37, "beta": 115.11}, "sites": [["Bi", "2e", 0.0992, 0.25, 0.3932], ["Mn", "2e", 0.608, 0.25, 0.8933], ["In", "2e", 0.2274, 0.25, 0.7696], ["In", "2e", 0.4603, 0.25, 0.3618], ["S", "2e", -0.0011, 0.25, 0.7709], ["S", "2e", 0.2973, 0.25, 0.1325], ["S", "2e", 0.4299, 0.25, 0.7087], ["S", "2e", 0.6534, 0.25, 0.5748], ["S", "2e", 0.6568, 0.25, 0.0903], ["S", "2e", 0.8666, 0.25, 0.4]], "relaxed_in": "r²SCAN+rVV10", "starting_structure": "a calculated one from the Open Quantum Materials Database"}, "values": {"mean_charges_e": {"Bi": 1.36, "Mn": 1.29, "In": 1.44, "S": -0.92}, "charges_of_unlike_sites_e": {"S1": -0.8, "S2": -0.87, "S3": -0.96, "S4": -1.0, "S5": -0.94, "S6": -0.95}, "mean_basin_volumes_Å3": {"Bi": 22.8, "Mn": 12.1, "In": 15.1, "S": 28.1}}, "ground_state": {"method": "r²SCAN+rVV10", "program": "our DFT code", "energy_above_hull_meV_per_atom": 84, "magnetic_order": "antiferromagnetic"}, "notes_on_the_results": {"notes": ["The basins leave out 4% of the cell, where the density is under 0.001 electrons per bohr³.", "The remaining notes are on the crystal's structure and ground state.", "The crystal's relaxation moved far from the starting structure.", "The ground state's band edges weren't searched for again with spin–orbit coupling, so its gap with that may be too wide."]}, "run_times": {"this_property": ["Our DFT code, r²SCAN+rVV10 single point with Bader charges (40 atoms, 45 k-points, spin-polarised): 3.0 min on 16 vCPUs (AMD EPYC)."]}}